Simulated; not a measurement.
{"formula": "LaAg4Al2", "space_group": "I4/mmm", "property": "electric field gradients and quadrupole couplings", "method": {"name": "r²SCAN", "program": "dft", "known_error": "In our tests on 74 crystals, 83 quadrupole couplings of various elements lay typically 10% from the measured ones, and within 25% four times in five, though small ones can be far off."}, "notes": ["The gradients are for atoms at rest. Vzz is the tensor's principal value of largest size. A coupling is the size of eQVzz/h, for the isotope's tabulated quadrupole moment Q (Stone, IAEA, INDC(NDS)-0833, 2021)."], "caution": "Some of these results are doubtful; see the notes after them.", "values": {"sites": {"La": {"Vzz_1e21_V_per_m2": -3.07, "asymmetry": 0.0, "isotope": "139La", "quadrupole_coupling_size_MHz": 15.3, "highest_NQR_line_MHz": 3.28}, "Ag": {"Vzz_1e21_V_per_m2": 3.96, "asymmetry": 0.2}, "Al": {"Vzz_1e21_V_per_m2": -0.18, "asymmetry": 0.0, "Vzz_axis": "along c (towards a neighbouring Al)", "isotope": "27Al", "quadrupole_coupling_size_MHz": 0.654, "highest_NQR_line_MHz": 0.196}}}, "structure": {"cell": {"a": 7.028, "c": 5.464}, "sites": [["La", "2a", 0, 0, 0], ["Ag", "8h", 0.3037, 0.3037, 0], ["Al", "4d", 0, 0.5, 0.25]], "relaxed_in": "r²SCAN", "starting_structure": "a calculated one from the Alexandria database"}, "ground_state": {"method": "r²SCAN", "program": "dft", "energy_above_hull_meV_per_atom": 44, "magnetic_order": "none"}, "notes_on_the_results": {"notes": ["At Al, a coarser mesh of k-points changes the gradient by 12%.", "By Löwdin's projections, Al's p orbital along the axis of Vzz holds 0.80 electrons, and the two across it 0.94 each on average. These counts move charge from anions to cations, so they compare only between sites with like neighbours, and to about 0.03 electron. In our tests an imbalance of under 0.2 electron followed the gradient poorly.", "At La and Ag, a coarser mesh of k-points may change the gradient by up to a quarter, or by 0.04 × 10²¹ V/m² where it is small."]}, "run_times": {"this_property": ["r²SCAN single point with electric field gradients (7 atoms, 2,916 k-points): 9 s on 16 vCPUs (AMD EPYC).", "r²SCAN single point with electric field gradients (7 atoms, 1,372 k-points): 20 s on 4 vCPUs (AMD EPYC).", "r²SCAN single point (7 atoms, 9×9×9 k-mesh): 16 s on 4 vCPUs (AMD EPYC).", "Together these used 4.8 vCPU-minutes."]}}